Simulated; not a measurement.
{"material": "amorphous SiO₂/largely crystalline HfO₂ with an oxide layer of 75% Y and 25% Mo", "family": "dipole layers between amorphous silica and largely crystalline hafnia", "design": {"dopant": "Y", "codopant": "Mo", "share": 25}, "added_cations_1e14_per_cm2": {"Mo": 1.81, "Y": 5.44}, "method": "Learned potentials made this structure. NEP89 quenched the two films, and PET-MAD relaxed them, and then, with every mass set to 25 u, melted the middle of the stack at 5000 K, held it at 3200 K for 4.5 ps, cooled it to 1400 K in 9 ps and then to 100 K, and relaxed it. r²SCAN at 500 eV (PAW, Γ point, dipole correction) then relaxed it for up to 12 steps, towards 0.12 eV/Å. Atoms tagged 0 stayed where the potentials put them, and those tagged 2 moved as one body. The undoped stacks' and crystalline oxides' values were calculated beforehand in the DFT code, with the same PAW files. A threshold shift is the vacuum step of a blank, which is the same stack with a layer of HfO₂, less this stack's.", "check_against_measurements": "This method missed its check: for six elements, differences between mean shifts were 0.32 V off, where 0.25 was allowed and predicting no change gives 0.44. That supports a large change's direction, and not its size. The other quantities are unchecked. No measured shift was compared for Mo. Measured with Y alone, in other stacks: −0.14 V for 0.1 nm of its oxide, and −0.22 V for 0.7 nm (Zheng et al., IEEE Transactions on Electron Devices, 2022).", "limits": "There is no silicon channel, gate metal or fixed charge, and the layer was put at the interface by hand. The potentials have no explicit long-range electrostatics. PET-MAD's energies favour large dipoles more than r²SCAN's do, so it probably exaggerates differences between layers. The slab's free faces can set its gap. The melt's height is fixed by an assumed volume for each oxide, which the added thickness mostly repeats.", "note": "This is one small glass. Its step scatters from glass to glass by 0.6 to 1.2 V, depending on the layer, so only the mean of many is a prediction. A state's shares are as the DFT code divides it among the atoms, and another division would give other shares.", "zero_of_the_shifts": "The blank only adds HfO₂ to HfO₂, which should shift nothing, yet its vacuum step lies 0.26 ± 0.05 V from that of the stack with no layer, for an unknown cause. So the zero of these shifts is unsure by about that much, and those from the blank were mostly more negative than the measured ones.", "threshold_shift_of_all_cells_V": {"mean": -0.419, "standard_error": 0.08, "cells": 128, "mean_from_the_stack_with_no_layer": -0.154}, "r2SCAN": {"vacuum_step_hafnia_less_silica_eV": -1.294, "slab_gap_eV": 2.639, "highest_filled_state_shares": {"Si": 0.03, "O": 0.95, "Hf": 0.01, "Y": 0.01, "Mo": 0.0}, "lowest_empty_state_shares": {"Si": 0.0, "O": 0.36, "Hf": 0.0, "Y": 0.05, "Mo": 0.59}, "threshold_shift_V": -0.185, "largest_force_left_eV_per_angstrom": 0.067, "dopants": {"Mo": {"effective_coordination_number": 4.29, "oxygen_bond_angstrom": 1.799, "share_of_its_oxygens_on_Si": 0.0, "share_of_its_oxygens_on_Hf": 0.33}, "Y": {"effective_coordination_number": 5.3, "oxygen_bond_angstrom": 2.264, "share_of_its_oxygens_on_Si": 0.5, "share_of_its_oxygens_on_Hf": 0.38}}, "Si_O_Si_bridges": 40, "oxygens_on_one_Si": 16, "O_O_bonds": 0}, "structure_from_the_learned_potentials": {"cell_angstrom": [10.5, 10.5, 30.0], "elements": "Si O Si O O O O O O Si O O Si O O O Si O O O Si O O O Si O O O O O Si O Si Si Si Si Si Si O O O O O Si Si O O O Si O O Si O Si Si O O Si O Si O O O O Si O O O O O Si O O Hf O O O O O O O O Hf Hf O Hf O O Hf O O O O O O O O O Hf Hf Hf Hf Hf Hf Hf O Hf O O O O O Hf Hf Hf Hf O O O Hf O O O Hf O O O Hf O O O O O Hf Hf O O O O Hf O Hf O O O O Y O O Mo O Y O O O Mo Y O O O O O Y O Y O Y", "tags": "00101001100001000111111100000101000011100011011011010110011001000110111021122122111211212121211222121211122111121121221122221122221212211212122111111111111111111111111", "positions_angstrom": [[4.132, 8.754, 6.066], [2.688, 8.373, 5.364], [1.403, 0.446, 11.872], [7.721, 10.191, 6.427], [1.288, 9.371, 11.361], [3.812, 10.216, 6.674], [1.936, 1.716, 6.184], [4.085, 2.798, 10.424], [6.412, 9.432, 11.128], [5.612, 3.394, 6.778], [0.353, 2.418, 8.274], [10.269, 0.332, 6.78], [8.254, 7.881, 8.601], [9.46, 2.88, 10.455], [8.756, 3.938, 8.036], [3.432, 5.638, 8.484], [9.342, 2.672, 8.867], [4.253, 0.182, 10.498], [0.015, 1.864, 16.384], [6.143, 4.33, 10.808], [2.242, 8.069, 11.154], [4.266, 4.676, 12.675], [8.922, 3.046, 13.015], [1.568, 6.619, 10.454], [0.407, 1.832, 6.736], [3.043, 1.366, 8.454], [9.001, 9.326, 8.584], [4.945, 4.82, 6.354], [0.233, 7.231, 5.685], [2.529, 0.448, 13.041], [9.237, 6.753, 6.124], [3.325, 8.08, 9.927], [8.638, 3.799, 6.409], [2.546, 6.866, 9.109], [3.883, 5.871, 6.929], [1.753, 7.31, 6.211], [4.277, 10.311, 20.738], [8.353, 4.341, 13.812], [6.396, 1.635, 10.352], [9.83, 2.774, 5.908], [2.514, 5.866, 6.034], [5.71, 3.415, 8.382], [0.911, 3.689, 12.193], [1.597, 1.497, 15.999], [7.04, 8.724, 6.208], [9.377, 5.546, 13.73], [1.899, 1.383, 10.668], [8.46, 1.379, 8.39], [5.659, 3.049, 9.967], [10.492, 1.137, 12.248], [4.424, 7.41, 6.954], [7.094, 7.969, 11.465], [5.634, 8.903, 5.404], [5.781, 5.171, 12.168], [10.123, 2.734, 11.96], [9.16, 6.843, 7.747], [8.917, 5.226, 5.696], [3.34, 1.407, 9.996], [7.862, 7.451, 10.094], [3.354, 1.25, 6.885], [6.888, 8.104, 7.729], [8.116, 8.175, 12.655], [7.098, 3.296, 6.112], [4.581, 2.198, 6.374], [8.854, 0.055, 7.54], [3.138, 3.508, 18.989], [5.45, 0.966, 12.72], [1.863, 7.658, 7.831], [5.99, 6.764, 11.846], [6.828, 4.666, 13.314], [5.712, 0.389, 11.244], [8.114, 7.74, 5.461], [9.148, 1.518, 24.582], [6.879, 8.463, 19.264], [8.026, 4.972, 20.952], [6.339, 1.516, 24.632], [9.149, 5.02, 24.579], [2.91, 6.704, 19.037], [1.409, 3.267, 22.82], [3.904, 8.517, 24.583], [5.088, 2.746, 15.406], [0.043, 4.976, 20.774], [1.634, 8.459, 19.331], [10.443, 10.265, 24.208], [8.126, 1.552, 20.96], [6.753, 2.877, 16.444], [3.899, 1.523, 24.578], [5.816, 3.837, 17.912], [7.776, 1.518, 23.109], [5.369, 4.759, 20.606], [3.94, 6.766, 22.623], [0.496, 10.296, 18.613], [9.154, 8.519, 24.582], [5.695, 6.786, 19.235], [2.343, 2.59, 15.031], [3.896, 5.021, 24.583], [6.338, 5.016, 24.633], [3.934, 3.274, 22.623], [9.39, 3.204, 20.469], [5.193, 6.767, 24.209], [6.854, 5.086, 19.27], [2.527, 5.018, 23.107], [1.59, 5.047, 19.412], [9.495, 6.776, 20.513], [4.159, 6.694, 20.548], [6.659, 3.268, 22.819], [10.446, 6.767, 24.204], [5.063, 1.218, 20.547], [9.128, 9.218, 15.904], [2.608, 1.866, 21.03], [8.424, 3.786, 18.625], [9.185, 3.266, 22.625], [4.246, 3.086, 20.599], [1.689, 1.48, 19.279], [7.776, 5.018, 23.108], [9.359, 10.339, 20.511], [9.188, 10.266, 22.625], [1.089, 5.018, 24.63], [0.065, 8.628, 20.646], [9.375, 0.114, 17.097], [1.088, 1.516, 24.636], [6.345, 8.519, 24.634], [6.662, 10.266, 22.817], [5.188, 3.268, 24.206], [0.471, 3.25, 18.963], [0.438, 6.762, 19.062], [6.664, 6.769, 22.822], [5.196, 10.266, 24.207], [1.412, 10.268, 22.82], [3.938, 10.264, 22.626], [8.129, 6.793, 18.994], [9.188, 6.769, 22.622], [5.228, 9.009, 20.457], [2.531, 8.519, 23.109], [2.525, 1.518, 23.109], [1.539, 10.456, 15.623], [2.849, 5.047, 21.031], [1.415, 6.769, 22.815], [7.784, 1.308, 16.837], [10.439, 3.266, 24.209], [0.071, 1.445, 20.578], [7.78, 8.518, 23.11], [1.095, 8.516, 24.632], [4.397, 8.416, 15.006], [2.996, 10.26, 19.662], [9.982, 6.15, 16.342], [3.534, 3.829, 16.773], [8.316, 9.918, 18.783], [6.889, 6.967, 15.268], [5.44, 7.482, 16.091], [0.778, 7.61, 14.565], [4.021, 2.313, 13.498], [2.728, 8.221, 21.031], [8.161, 3.902, 15.438], [4.605, 6.023, 16.59], [1.2, 6.558, 16.044], [9.95, 3.918, 17.035], [2.453, 1.741, 17.373], [1.895, 7.859, 17.003], [5.988, 8.62, 17.374], [1.542, 4.92, 17.243], [2.707, 7.568, 12.593], [2.462, 9.11, 14.306], [2.321, 5.571, 14.95], [2.104, 5.368, 12.743], [8.005, 8.522, 20.993], [8.938, 7.578, 14.47]]}, "structure_after_r2SCAN": {"cell_angstrom": [10.5, 10.5, 30.0], "elements": "Si O Si O O O O O O Si O O Si O O O Si O O O Si O O O Si O O O O O Si O Si Si Si Si Si Si O O O O O Si Si O O O Si O O Si O Si Si O O Si O Si O O O O Si O O O O O Si O O Hf O O O O O O O O Hf Hf O Hf O O Hf O O O O O O O O O Hf Hf Hf Hf Hf Hf Hf O Hf O O O O O Hf Hf Hf Hf O O O Hf O O O Hf O O O Hf O O O O O Hf Hf O O O O Hf O Hf O O O O Y O O Mo O Y O O O Mo Y O O O O O Y O Y O Y", "tags": "00101001100001000111111100000101000011100011011011010110011001000110111021122122111211212121211222121211122111121121221122221122221212211212122111111111111111111111111", "positions_angstrom": [[4.132, 8.754, 6.066], [2.688, 8.373, 5.364], [1.37, 0.436, 11.866], [7.721, 10.191, 6.427], [1.26, 9.347, 11.383], [3.812, 10.216, 6.674], [1.936, 1.716, 6.184], [4.064, 2.759, 10.431], [6.339, 9.367, 11.075], [5.612, 3.394, 6.778], [0.353, 2.418, 8.274], [10.269, 0.332, 6.78], [8.254, 7.881, 8.601], [9.442, 2.868, 10.455], [8.756, 3.938, 8.036], [3.432, 5.638, 8.484], [9.342, 2.672, 8.867], [4.179, 0.142, 10.517], [0.015, 1.898, 16.308], [6.147, 4.243, 10.816], [2.229, 8.057, 11.149], [4.244, 4.642, 12.639], [8.883, 3.038, 13.0], [1.554, 6.618, 10.44], [0.407, 1.832, 6.736], [3.043, 1.366, 8.454], [9.001, 9.326, 8.584], [4.945, 4.82, 6.354], [0.233, 7.231, 5.685], [2.521, 0.451, 13.006], [9.237, 6.753, 6.124], [3.319, 8.078, 9.926], [8.638, 3.799, 6.409], [2.546, 6.866, 9.109], [3.883, 5.871, 6.929], [1.753, 7.31, 6.211], [4.265, 10.348, 20.663], [8.324, 4.342, 13.786], [6.337, 1.554, 10.281], [9.83, 2.774, 5.908], [2.514, 5.866, 6.034], [5.71, 3.415, 8.382], [0.884, 3.664, 12.191], [1.595, 1.533, 15.922], [7.04, 8.724, 6.208], [9.349, 5.543, 13.69], [1.84, 1.352, 10.636], [8.46, 1.379, 8.39], [5.636, 2.993, 9.949], [10.46, 1.121, 12.259], [4.424, 7.41, 6.954], [7.041, 7.922, 11.426], [5.634, 8.903, 5.404], [5.756, 5.126, 12.137], [10.093, 2.717, 11.961], [9.16, 6.843, 7.747], [8.917, 5.226, 5.696], [3.298, 1.381, 9.998], [7.858, 7.424, 10.082], [3.354, 1.25, 6.885], [6.888, 8.104, 7.729], [8.035, 8.137, 12.636], [7.098, 3.296, 6.112], [4.581, 2.198, 6.374], [8.854, 0.055, 7.54], [3.12, 3.561, 18.904], [5.452, 0.931, 12.684], [1.863, 7.658, 7.831], [5.941, 6.708, 11.774], [6.794, 4.66, 13.302], [5.665, 0.331, 11.211], [8.114, 7.74, 5.461], [9.13, 1.547, 24.499], [6.864, 8.492, 19.186], [8.011, 5.003, 20.872], [6.321, 1.544, 24.55], [9.131, 5.049, 24.497], [2.895, 6.727, 18.96], [1.391, 3.295, 22.738], [3.887, 8.545, 24.5], [5.089, 2.742, 15.358], [0.026, 5.001, 20.69], [1.608, 8.497, 19.251], [10.426, 10.294, 24.126], [8.106, 1.584, 20.873], [6.735, 2.877, 16.412], [3.882, 1.552, 24.495], [5.788, 3.869, 17.851], [7.759, 1.546, 23.026], [5.357, 4.787, 20.54], [3.922, 6.794, 22.541], [0.507, 10.312, 18.512], [9.137, 8.547, 24.5], [5.686, 6.819, 19.19], [2.344, 2.62, 14.952], [3.878, 5.049, 24.501], [6.32, 5.045, 24.551], [3.916, 3.302, 22.54], [9.375, 3.229, 20.381], [5.176, 6.796, 24.126], [6.831, 5.117, 19.205], [2.51, 5.047, 23.024], [1.572, 5.072, 19.334], [9.474, 6.806, 20.43], [4.131, 6.723, 20.469], [6.642, 3.296, 22.737], [10.428, 6.796, 24.122], [5.036, 1.265, 20.474], [9.153, 9.239, 15.84], [2.58, 1.913, 20.939], [8.408, 3.815, 18.554], [9.168, 3.294, 22.543], [4.219, 3.13, 20.514], [1.671, 1.502, 19.196], [7.758, 5.046, 23.026], [9.325, 10.365, 20.437], [9.17, 10.294, 22.542], [1.072, 5.046, 24.548], [0.042, 8.662, 20.563], [9.383, 0.136, 17.023], [1.071, 1.545, 24.554], [6.328, 8.547, 24.552], [6.645, 10.295, 22.734], [5.171, 3.296, 24.124], [0.455, 3.27, 18.89], [0.418, 6.793, 18.993], [6.646, 6.797, 22.74], [5.178, 10.294, 24.124], [1.395, 10.296, 22.738], [3.921, 10.292, 22.543], [8.111, 6.823, 18.908], [9.171, 6.797, 22.54], [5.219, 9.057, 20.375], [2.514, 8.547, 23.026], [2.507, 1.546, 23.027], [1.546, 10.487, 15.56], [2.832, 5.071, 20.951], [1.397, 6.798, 22.732], [7.783, 1.319, 16.788], [10.422, 3.294, 24.126], [0.046, 1.455, 20.48], [7.763, 8.546, 23.027], [1.078, 8.544, 24.549], [4.433, 8.458, 14.904], [2.984, 10.296, 19.591], [9.969, 6.169, 16.281], [3.525, 3.865, 16.696], [8.316, 9.925, 18.699], [6.914, 6.977, 15.272], [5.438, 7.524, 16.025], [0.765, 7.603, 14.489], [4.041, 2.298, 13.455], [2.713, 8.256, 20.946], [8.139, 3.908, 15.406], [4.587, 6.078, 16.525], [1.189, 6.571, 15.983], [9.932, 3.949, 16.962], [2.447, 1.787, 17.296], [1.901, 7.887, 16.921], [5.938, 8.669, 17.318], [1.518, 4.948, 17.174], [2.714, 7.545, 12.575], [2.456, 9.104, 14.275], [2.316, 5.571, 14.901], [2.076, 5.348, 12.722], [7.98, 8.548, 20.913], [8.933, 7.586, 14.43]]}, "run_times": ["melt and quench of 2 cells with the learned potential PET-MAD, 64 runs (167 atoms): 3,238 to 5,527 s each on 4 vCPUs (AMD EPYC, Intel Xeon).", "r²SCAN relaxation, 128 runs (167 atoms): 131 to 953 s each on 16 vCPUs (AMD EPYC, Intel Xeon).", "HSE06 single point, 4 runs (167 atoms): 482 to 805 s each on 16 vCPUs (AMD EPYC, Intel Xeon)."]}